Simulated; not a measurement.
{"formula": "ZnRhF5", "space_group": "C2/c", "property": "point defect", "of": {"defect": "Zn on Rh's site"}, "method": {"name": "r²SCAN supercell at one k-point, searched from several starting structures in PBEsol, corrected for its size, and set against HSE06's band edges", "program": "VASP 6.6.1, with our DFT code for the band edges and the permittivity, and pydefect 0.10.1 for the correction", "known_error": "This sort of defect wasn't checked systematically, but donors' levels deeper than 0.1 eV were 0.4 eV from measured ones on average, and anion vacancies' 0.6 eV, and localised holes were up to 0.8 eV too deep; formation energies were 0.5 eV off for Schottky and Frenkel pairs, nearly all in halides, and a like calculation of neutral oxygen vacancies was 0.8 eV off."}, "notes": ["Charges from +1 to −1 were calculated, in a supercell of 70 atoms whose images lie 9.7 Å apart. There, at one mean-value k-point, away from Γ, VASP relaxed eight defect structures with PBEsol, and then, with r²SCAN, the best at each charge that the defect held. A relaxation stops, often at its first step in the second functional, once it is predicted to gain under 4 meV more in the first or 8 meV in the second, and that gain is counted. One that runs out of steps may have up to 50 meV left. The size correction (after Kumagai and Oba) uses a static permittivity of 5.1 to 12.5 by axis.", "Only the nearest neighbours are listed, so longer bonds may be left out. In such a compound of Rh, HSE06's gap may be too wide as well as too narrow, and the levels' depths err with it. The edges' error also passes into the formation energies of charged states, and of those with a shallow or localised carrier.", "The remaining notes are on the crystal's structure and ground state.", "In our tests on compounds of Rh, Ir, Pd, Pt or Au with oxygen or a halogen, the gap in r²SCAN was typically 30 to 50% narrower than HSE06's, which may itself be too wide."], "caution": "Some of these results are doubtful; see the notes after them.", "structure": {"cell": {"a": 8.333, "b": 6.293, "c": 7.351, "beta": 114.21}, "sites": [["Zn", "4e", 0, 0.4811, 0.25], ["Rh", "4a", 0, 0, 0], ["F", "4e", 0, 0.1179, 0.25], ["F", "8f", -0.035, 0.3059, 0.5337], ["F", "8f", 0.2482, 0.5662, 0.8546]], "relaxed_in": "r²SCAN", "starting_structure": "a calculated one from the Alexandria database"}, "values": {"host_band_gap_eV": 3.23, "stable_charges": [0, -1], "further_charges_may_be_stable": true, "transition_levels": [{"charges": "0/-1", "above_valence_band_eV": 1.11, "below_conduction_band_eV": 2.12, "kind": "hole localised at the defect"}], "formation_energy_with_fermi_level_at_valence_band_top_eV": {"0": -0.06, "-1": 1.05}, "formation_energy_with_fermi_level_in_mid_gap_eV": -0.56, "growth_for_these_energies": {"favours_the_defect": "most", "chemical_potentials_from_elements_at_0_K_eV": {"Zn": -5.07, "Rh": -3.19}, "in_equilibrium_with": ["the phases into which the crystal would decompose, in its place", "solid RhF₃ from the Materials Project", "solid ZnRhF₆ from the Materials Project"]}, "opposite_growth": {"chemical_potentials_from_elements_at_0_K_eV": {"Zn": -2.94, "Rh": 0.0}, "in_equilibrium_with": ["the phases into which the crystal would decompose, in its place", "elemental Rh", "solid RhF₃ from the Materials Project", "solid ZnF₂ from the Materials Project"], "adds_to_formation_energy_eV": 1.06}, "unpaired_electrons": {"0": 1, "-1": 0}, "capture_of_a_carrier": {"charge_before": 0, "captures": "electron", "zero_phonon_line_eV": 2.12, "relaxation_energy_eV": 0.82, "mean_phonon_energy_meV": 65, "huang_rhys_factor": 12.6, "classical_barrier_to_nonradiative_capture_eV": 0.51, "emission_peak_if_radiative_eV": 1.3, "emission_width_at_300_K_eV": 0.59}}, "ground_state": {"method": "r²SCAN", "program": "our DFT code", "energy_above_hull_meV_per_atom": 71, "magnetic_order": "none"}, "notes_on_the_results": {"notes": ["Aligned by the mean electrostatic potential, HSE06's valence-band top lies 1.28 eV below r²SCAN's, and its conduction-band bottom 0.65 eV above r²SCAN's, whose gap is 1.29 eV with the supercell's settings. Unless it is said below, a deep level stays put while those edges move, so its depth changes by that edge's shift.", "At the level (0/−1) the hole is localised on a single Rh (one with 6 F neighbours). Its energy is taken from the orbital that it empties, in the distorted cell with that orbital filled, since r²SCAN would spread it out, and moves with the valence-band top from r²SCAN to HSE06. It isn't known whether the defect can turn positive, since no starting structure put a second hole into the first one's distortion.", "At a charge of −1, it has 6 F at 1.95 to 2.05 Å, where Rh had 6 F at 1.98 Å. At a charge of 0 the defect has the localised hole. 75% of its orbital is on one Rh, with 6% on one F nearby. The Rh's 6 bonds to F, of 1.95 to 2.00 Å, shorten by between 0.02 and 0.07 Å.", "These energies put the crystal 71 meV per atom above its competing phases of other formulas, so it is taken as level with them, which narrows the chemical potentials' range or fixes them.", "At a charge of 0 the defect can capture an electron from the conduction-band bottom, which frees 2.12 eV. The atoms then move, by 2.4 amu^½ Å in mass-weighted distance, and give 0.82 eV to phonons, so the emission peaks at 1.30 eV. Of that relaxation, 0.36 eV is the correction for the cell's size, mostly for the ions' polarisation beyond it. The motion and its forces are only those within the cell. By the forces that set off that motion, the phonons' mean energy is 65 meV, and so the Huang–Rhys factor is 13. That makes the band 0.54 eV wide at half its height in the cold, and 0.59 eV at 300 K. The two states' parabolas cross 0.51 eV up, which is the classical barrier to capture without light. Any error in HSE06's gap passes into these energies. Stiff modes rule the phonons' mean energy, so the Huang–Rhys factor is a lower bound. The electron is taken from its band's edge, though by this method it first traps itself in this crystal, by 0.61 eV, which would lower the zero-phonon line by as much. In our tests in GaN, this method's emission peaks were 0.15 to 0.9 eV too low.", "By this method a hole also traps itself in the perfect crystal, by 0.76 eV, so no more than the rest of its depth binds it to the defect.", "F₂ is taken as no richer than at 1000 K and 1 bar, and all else is at 0 K. With the Fermi level less than 2.18 eV below the conduction-band bottom its energy is below zero, so it would form until it had pushed the Fermi level back. No growth is in equilibrium with so unstable a crystal. Its own atoms' chemical potentials are on average 0.07 eV higher than those that are used, and one element's may be many times that, which would shift the formation energies, but not the levels. When neutral it costs about nothing, so it mixes freely with the host.", "The remaining notes are on the crystal's structure and ground state.", "The crystal's relaxation moved far from the starting structure."]}, "run_times": {"this_property": ["Our DFT code, r²SCAN single point (14 atoms, 63 k-points): 5 s on 4 vCPUs (AMD EPYC).", "Our DFT code, HSE06 single point with band energies (14 atoms, 98 k-points, bands at 2 k-points): 72 s on 16 vCPUs (Intel Xeon).", "Our DFT code, r²SCAN single point with band energies (14 atoms, 128 k-points, bands at 4 k-points): 7 s on 4 vCPUs (AMD EPYC).", "Our DFT code, r²SCAN DFPT Γ-point phonons, permittivity and Born charges with their ground state (14 atoms, 147 k-points, further k-points of its own for the field's response): 86 s on 16 vCPUs (Intel Xeon).", "pydefect, finite-size charge corrections, 14 runs: 2 to 4 s each on 4 vCPUs, summing to 37 s.", "Its runs, timed or not, include those on the perfect crystal, and any on an element, but not those behind its hull of competing phases."]}}